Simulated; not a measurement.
{"material": "amorphous SiO₂/largely crystalline HfO₂ with an oxide layer of 75% Ga and 25% Nb", "family": "dipole layers between amorphous silica and largely crystalline hafnia", "design": {"dopant": "Nb", "codopant": "Ga", "share": 75}, "added_cations_1e14_per_cm2": {"Ga": 5.44, "Nb": 1.81}, "method": "Learned potentials made this structure. NEP89 quenched the two films, and PET-MAD relaxed them, and then, with every mass set to 25 u, melted the middle of the stack at 5000 K, held it at 3200 K for 4.5 ps, cooled it to 1400 K in 9 ps and then to 100 K, and relaxed it. r²SCAN at 500 eV (PAW, Γ point, dipole correction) then relaxed it for up to 12 steps, towards 0.12 eV/Å. Atoms tagged 0 stayed where the potentials put them, and those tagged 2 moved as one body. The undoped stacks' and crystalline oxides' values were calculated beforehand in the DFT code, with the same PAW files. A threshold shift is the vacuum step of a blank, which is the same stack with a layer of HfO₂, less this stack's.", "check_against_measurements": "This method missed its check: for six elements, differences between mean shifts were 0.32 V off, where 0.25 was allowed and predicting no change gives 0.44. That supports a large change's direction, and not its size. The other quantities are unchecked. No measured shift was compared for Ga. No measured shift was compared for Nb.", "limits": "There is no silicon channel, gate metal or fixed charge, and the layer was put at the interface by hand. The potentials have no explicit long-range electrostatics. PET-MAD's energies favour large dipoles more than r²SCAN's do, so it probably exaggerates differences between layers. The slab's free faces can set its gap. The melt's height is fixed by an assumed volume for each oxide, which the added thickness mostly repeats.", "note": "This is one small glass. Its step scatters from glass to glass by 0.6 to 1.2 V, depending on the layer, so only the mean of many is a prediction. A state's shares are as the DFT code divides it among the atoms, and another division would give other shares.", "zero_of_the_shifts": "The blank only adds HfO₂ to HfO₂, which should shift nothing, yet its vacuum step lies 0.26 ± 0.05 V from that of the stack with no layer, for an unknown cause. So the zero of these shifts is unsure by about that much, and those from the blank were mostly more negative than the measured ones.", "threshold_shift_of_all_cells_V": {"mean": 0.107, "standard_error": 0.062, "cells": 126, "mean_from_the_stack_with_no_layer": 0.369}, "r2SCAN": {"vacuum_step_hafnia_less_silica_eV": -1.062, "slab_gap_eV": 3.697, "highest_filled_state_shares": {"O": 0.95, "Si": 0.0, "Hf": 0.05, "Ga": 0.0, "Nb": 0.0}, "lowest_empty_state_shares": {"O": 0.34, "Si": 0.01, "Hf": 0.0, "Ga": 0.06, "Nb": 0.59}, "threshold_shift_V": 0.046, "largest_force_left_eV_per_angstrom": 0.093, "dopants": {"Ga": {"effective_coordination_number": 3.88, "oxygen_bond_angstrom": 1.855, "share_of_its_oxygens_on_Si": 0.42, "share_of_its_oxygens_on_Hf": 0.37}, "Nb": {"effective_coordination_number": 4.24, "oxygen_bond_angstrom": 1.877, "share_of_its_oxygens_on_Si": 0.33, "share_of_its_oxygens_on_Hf": 0.22}}, "Si_O_Si_bridges": 42, "oxygens_on_one_Si": 12, "O_O_bonds": 0}, "structure_from_the_learned_potentials": {"cell_angstrom": [10.5, 10.5, 29.0], "elements": "O Si O O O Si Si Si Si O O Si O O O O Si O O O O O O Si O Si O O O O O Si O O O O Si O O Si O O Si O Si Si O O O Si Si Si Si O Si Si O Si O O O Si Si O O O O O O O O O O Hf O O O Hf Hf Hf O O O Hf O O O O Hf Hf Hf Hf O Hf Hf O O O O O Hf Hf O O O Hf Hf Hf O O O O O O O Hf O O O O O O O Hf O O Hf Hf Hf O O Hf O O O O Hf O O O O O O Hf O O Ga Ga Nb O Ga Nb Ga O O O O O O O O Ga O O O Ga", "tags": "1001110111111100000110001101011101111010101110000101000111010000011100012222111221212111111121221122212122212222111211122112121221112211221122121111111111111111111111", "positions_angstrom": [[7.01, 9.006, 18.281], [4.524, 10.298, 5.891], [1.972, 4.996, 6.437], [3.343, 10.275, 10.04], [2.186, 5.674, 10.663], [4.545, 4.558, 12.538], [3.104, 3.962, 7.007], [8.576, 4.067, 14.855], [7.146, 6.791, 15.764], [1.087, 8.954, 9.971], [10.012, 8.489, 14.0], [2.298, 9.398, 10.946], [3.46, 6.682, 17.89], [7.439, 4.309, 10.895], [4.598, 0.019, 7.529], [3.506, 0.895, 5.228], [0.924, 6.164, 6.902], [7.426, 4.479, 6.284], [9.435, 8.549, 8.601], [1.148, 6.822, 13.064], [7.048, 1.739, 11.564], [1.912, 10.171, 6.833], [0.801, 6.593, 8.471], [9.848, 1.529, 6.235], [10.294, 1.114, 14.623], [6.751, 6.712, 12.843], [3.828, 8.836, 5.667], [9.314, 2.402, 11.442], [4.62, 3.964, 6.34], [3.408, 5.654, 12.892], [4.524, 6.462, 9.881], [0.099, 7.747, 9.441], [3.237, 8.404, 8.185], [4.497, 3.271, 13.489], [6.209, 7.662, 11.646], [2.936, 8.032, 11.593], [2.697, 0.025, 13.636], [7.57, 10.186, 7.484], [6.878, 1.226, 17.834], [2.565, 8.672, 6.711], [8.822, 10.39, 12.356], [9.697, 3.078, 6.642], [7.89, 3.14, 11.915], [6.449, 7.506, 14.315], [5.819, 7.401, 10.069], [2.15, 1.126, 6.111], [9.974, 0.565, 7.548], [9.91, 5.659, 6.518], [6.497, 2.114, 6.871], [3.577, 5.158, 9.931], [7.138, 0.727, 6.301], [8.476, 0.997, 11.205], [8.919, 4.444, 6.99], [8.658, 4.427, 8.608], [4.135, 9.626, 8.814], [7.303, 4.884, 9.384], [5.479, 8.843, 9.408], [2.404, 6.552, 12.021], [6.092, 4.233, 8.486], [1.914, 10.348, 12.189], [2.488, 2.455, 7.007], [8.942, 10.105, 8.366], [6.124, 3.7, 6.943], [1.508, 7.546, 6.228], [8.492, 1.073, 5.456], [7.046, 6.499, 9.453], [8.641, 0.272, 9.805], [9.994, 7.091, 10.768], [3.309, 4.565, 8.472], [6.03, 0.002, 5.355], [0.724, 1.404, 5.378], [4.308, 4.132, 10.978], [3.498, 2.617, 21.954], [5.249, 3.734, 22.236], [0.002, 5.144, 21.754], [5.242, 5.104, 23.704], [3.539, 3.937, 18.186], [6.934, 5.197, 19.677], [5.18, 2.621, 18.424], [7.001, 1.151, 23.345], [6.999, 10.394, 21.763], [8.36, 7.66, 16.334], [1.748, 10.354, 23.717], [3.443, 0.082, 19.646], [6.996, 7.868, 21.946], [5.351, 6.489, 19.54], [1.727, 3.996, 20.06], [3.395, 9.175, 18.176], [1.682, 7.918, 18.36], [3.536, 5.36, 19.597], [0.001, 5.334, 19.625], [10.479, 0.149, 19.584], [3.487, 5.144, 21.754], [6.996, 0.018, 19.645], [8.752, 3.732, 22.238], [8.745, 5.107, 23.705], [0.04, 9.292, 18.043], [10.496, 1.533, 17.983], [8.754, 10.355, 23.715], [5.249, 10.355, 23.718], [5.246, 8.985, 22.245], [1.752, 2.68, 18.396], [3.496, 10.393, 21.761], [1.836, 6.5, 19.835], [0.001, 2.617, 21.956], [3.492, 6.396, 23.339], [1.749, 3.735, 22.242], [8.892, 8.065, 18.245], [0.0, 10.395, 21.757], [10.495, 7.869, 21.949], [5.252, 2.297, 23.765], [1.741, 7.548, 23.769], [5.193, 3.946, 20.122], [1.836, 2.757, 16.237], [1.506, 7.134, 16.276], [3.5, 1.148, 23.345], [5.294, 1.24, 19.873], [8.814, 9.258, 20.078], [5.1, 2.061, 16.083], [1.752, 2.297, 23.772], [5.247, 7.545, 23.767], [1.84, 9.708, 14.725], [3.465, 1.458, 18.137], [6.994, 6.398, 23.334], [8.661, 1.276, 19.706], [6.992, 5.143, 21.75], [5.148, 8.103, 18.186], [8.747, 8.985, 22.241], [0.001, 1.146, 23.345], [10.166, 4.235, 14.555], [4.246, 10.015, 13.567], [8.794, 2.754, 18.271], [7.003, 2.618, 21.951], [8.742, 7.547, 23.766], [6.937, 3.831, 18.184], [1.696, 1.26, 19.889], [1.745, 8.985, 22.242], [3.494, 7.868, 21.955], [3.595, 4.619, 15.554], [1.688, 9.233, 20.078], [1.746, 5.105, 23.716], [8.75, 2.298, 23.772], [8.384, 6.502, 19.44], [10.495, 6.399, 23.339], [2.647, 1.581, 14.073], [5.193, 9.225, 20.06], [9.867, 7.224, 12.556], [3.192, 6.271, 16.1], [9.228, 10.241, 14.175], [3.516, 7.475, 14.75], [6.282, 0.503, 16.244], [3.632, 2.823, 15.147], [1.495, 7.953, 14.658], [5.926, 5.338, 12.833], [8.76, 2.944, 16.105], [8.313, 6.408, 12.878], [10.474, 6.784, 18.27], [7.66, 5.3, 15.367], [8.772, 3.992, 20.07], [5.896, 6.77, 16.767], [5.324, 9.448, 16.282], [0.177, 2.717, 15.495], [7.663, 0.047, 15.082], [10.48, 4.001, 18.134], [7.87, 3.46, 13.497], [4.819, 8.714, 14.687]]}, "structure_after_r2SCAN": {"cell_angstrom": [10.5, 10.5, 29.0], "elements": "O Si O O O Si Si Si Si O O Si O O O O Si O O O O O O Si O Si O O O O O Si O O O O Si O O Si O O Si O Si Si O O O Si Si Si Si O Si Si O Si O O O Si Si O O O O O O O O O O Hf O O O Hf Hf Hf O O O Hf O O O O Hf Hf Hf Hf O Hf Hf O O O O O Hf Hf O O O Hf Hf Hf O O O O O O O Hf O O O O O O O Hf O O Hf Hf Hf O O Hf O O O O Hf O O O O O O Hf O O Ga Ga Nb O Ga Nb Ga O O O O O O O O Ga O O O Ga", "tags": "1001110111111100000110001101011101111010101110000101000111010000011100012222111221212111111121221122212122212222111211122112121221112211221122121111111111111111111111", "positions_angstrom": [[6.558, 8.758, 18.231], [4.524, 10.298, 5.891], [1.972, 4.996, 6.437], [3.331, 10.235, 10.055], [2.126, 5.731, 10.633], [4.373, 4.506, 12.548], [3.104, 3.962, 7.007], [8.169, 3.951, 14.825], [6.713, 6.653, 15.694], [1.077, 8.867, 9.966], [9.777, 8.454, 13.957], [2.263, 9.358, 10.934], [2.993, 6.465, 17.808], [7.419, 4.317, 10.876], [4.598, 0.019, 7.529], [3.506, 0.895, 5.228], [0.924, 6.164, 6.902], [7.426, 4.479, 6.284], [9.435, 8.549, 8.601], [0.98, 6.846, 12.985], [6.876, 1.733, 11.364], [1.912, 10.171, 6.833], [0.801, 6.593, 8.471], [9.848, 1.529, 6.235], [9.895, 1.036, 14.561], [6.572, 6.68, 12.804], [3.828, 8.836, 5.667], [9.163, 2.309, 11.558], [4.62, 3.964, 6.34], [3.242, 5.606, 12.903], [4.506, 6.427, 9.885], [0.056, 7.706, 9.44], [3.237, 8.404, 8.185], [4.336, 3.268, 13.562], [6.137, 7.674, 11.607], [2.904, 8.029, 11.653], [2.456, 0.066, 13.566], [7.57, 10.186, 7.484], [6.477, 1.03, 17.77], [2.565, 8.672, 6.711], [8.458, 10.297, 12.334], [9.697, 3.078, 6.642], [7.718, 3.084, 11.866], [6.113, 7.421, 14.254], [5.789, 7.385, 10.034], [2.15, 1.126, 6.111], [9.974, 0.565, 7.548], [9.91, 5.659, 6.518], [6.497, 2.114, 6.871], [3.509, 5.161, 9.938], [7.138, 0.727, 6.301], [8.312, 0.945, 11.185], [8.919, 4.444, 6.99], [8.658, 4.427, 8.608], [4.135, 9.626, 8.814], [7.298, 4.892, 9.371], [5.477, 8.828, 9.37], [2.296, 6.559, 12.028], [6.092, 4.233, 8.486], [1.749, 10.332, 12.101], [2.488, 2.455, 7.007], [8.942, 10.105, 8.366], [6.124, 3.7, 6.943], [1.508, 7.546, 6.228], [8.492, 1.073, 5.456], [7.033, 6.504, 9.426], [8.655, 0.264, 9.802], [9.859, 7.046, 10.722], [3.309, 4.565, 8.472], [6.03, 0.002, 5.355], [0.724, 1.404, 5.378], [4.143, 4.08, 10.989], [3.022, 2.356, 21.862], [4.772, 3.473, 22.143], [-0.475, 4.883, 21.661], [4.765, 4.844, 23.612], [3.095, 3.717, 18.073], [6.472, 4.969, 19.597], [4.726, 2.399, 18.349], [6.525, 0.89, 23.252], [6.523, 10.134, 21.67], [7.938, 7.496, 16.267], [1.271, 10.094, 23.624], [2.985, -0.154, 19.562], [6.52, 7.607, 21.853], [4.898, 6.249, 19.425], [1.271, 3.752, 19.959], [2.935, 8.96, 18.079], [1.217, 7.704, 18.286], [3.068, 5.122, 19.498], [-0.463, 5.098, 19.521], [10.016, -0.078, 19.51], [3.01, 4.884, 21.661], [6.544, -0.219, 19.568], [8.276, 3.472, 22.146], [8.269, 4.847, 23.613], [-0.431, 9.074, 17.968], [10.034, 1.308, 17.91], [8.278, 10.094, 23.622], [4.773, 10.095, 23.626], [4.77, 8.725, 22.153], [1.303, 2.434, 18.317], [3.019, 10.132, 21.669], [1.371, 6.254, 19.742], [-0.475, 2.357, 21.864], [3.016, 6.135, 23.246], [1.273, 3.474, 22.149], [8.448, 7.83, 18.194], [-0.476, 10.135, 21.665], [10.018, 7.609, 21.856], [4.776, 2.037, 23.672], [1.265, 7.287, 23.676], [4.729, 3.711, 20.031], [1.433, 2.543, 16.171], [1.095, 7.144, 16.174], [3.024, 0.888, 23.252], [4.851, 0.994, 19.781], [8.358, 9.012, 19.999], [4.674, 1.953, 16.075], [1.275, 2.037, 23.68], [4.77, 7.285, 23.674], [1.596, 9.775, 14.664], [3.013, 1.232, 18.079], [6.517, 6.138, 23.242], [8.205, 1.035, 19.644], [6.515, 4.883, 21.657], [4.687, 7.897, 18.114], [8.27, 8.725, 22.149], [-0.476, 0.886, 23.253], [9.761, 4.171, 14.576], [4.013, 10.072, 13.574], [8.323, 2.52, 18.208], [6.526, 2.358, 21.859], [8.266, 7.287, 23.673], [6.476, 3.623, 18.1], [1.235, 1.017, 19.811], [1.268, 8.725, 22.15], [3.018, 7.608, 21.862], [3.004, 4.552, 15.435], [1.221, 8.991, 19.99], [1.269, 4.845, 23.623], [8.274, 2.038, 23.679], [7.96, 6.244, 19.373], [10.018, 6.139, 23.246], [2.334, 1.65, 13.884], [4.718, 8.98, 19.974], [9.688, 7.171, 12.504], [2.74, 6.22, 15.997], [8.854, 10.149, 14.152], [3.148, 7.462, 14.703], [5.864, 0.392, 16.159], [3.253, 2.78, 15.1], [1.178, 8.035, 14.597], [5.761, 5.306, 12.712], [8.316, 2.799, 16.04], [8.133, 6.398, 12.911], [10.03, 6.546, 18.153], [7.2, 5.157, 15.296], [8.309, 3.738, 19.974], [5.432, 6.612, 16.652], [4.93, 9.332, 16.246], [-0.235, 2.637, 15.474], [7.267, -0.064, 15.03], [10.027, 3.778, 18.026], [7.526, 3.348, 13.441], [4.478, 8.663, 14.619]]}, "run_times": ["melt and quench of 2 cells with the learned potential PET-MAD, 64 runs (166 atoms): 2,062 to 4,913 s each on 4 vCPUs (AMD EPYC, Intel Xeon).", "r²SCAN relaxation, 128 runs (166 atoms): 105 to 1,262 s each on 16 vCPUs (AMD EPYC, Intel Xeon).", "HSE06 single point, 4 runs (166 atoms): 441 to 734 s each on 16 vCPUs (AMD EPYC)."]}